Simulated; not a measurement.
{"film": "amorphous In–Zn oxide (In:Zn = 1:2)", "defect": "one added H", "method": "Plane-wave PAW DFT in VASP 6.6.1, with the potentials In_d, Ga_d_GW, Zn, O and H, at 450 eV, in a periodic amorphous cell of about 72 metal atoms, made self-consistent at the one k-point (¼, ¼, ¼). Each run begins with a rough one in PBEsol, which in a charged cell gives a BRMIX warning, as it starts from neutral atoms. Every run is a single point at a structure that r²SCAN relaxed in our DFT code, in a cell that a learned potential had quenched. A defect's structure is a minimum from a search about one site. It needn't be the lowest there, nor its charge the stable one. The cell has one defect for about 100 O, and a uniform background cancels any charge. Its O are matched to the perfect film's by the least movement, which also names any vacant site, and a distance from the defect is from the nearest of that site and its H. r²SCAN and LAK are meta-GGAs, and HSE06 is a screened hybrid. A shift is a core electron's binding energy, as XPS sees it, less its element's mean in the perfect cell. An initial-state shift has no hole, and is that of the depth of r²SCAN's 1s level, for the metals too. A shift with the hole comes from the cost in total energy of taking an electron from one atom's O 1s, In 3d, Ga 2p or Zn 2p shell and out of the cell, while the valence electrons relax, without spin, and the atoms and the other core electrons are held. That cost less the 1s level's depth is set against its mean over eight O, or two atoms of that metal, drawn at random from the perfect cell, and the difference is added to the initial-state shift. A defect's cell is aligned with the perfect one on the levels of the half of the atoms that lie furthest from the defect. The atoms described are any hydroxyl's O, the nearest metal to any H on metal and, where electrons are trapped, the nearby metal or pair of metals whose spheres gain most s electrons in r²SCAN. Beside an H, those must also match the metals that hold the electrons in our DFT code. If that leaves no O or no metal, the most changed one is added, which is that within 4 Å whose 1s level the defect moves most, up or down. In, Ga and Zn count as bonded to O within 2.65, 2.35 and 2.5 Å, and to H within 2.45, 2.2 and 2.25, and H to O within 1.3. Sites with no such form, which can be most of them, give no value. Two sites that lead to one form count once, and a quantity is over those that have it in all its methods.", "film's_making": "The film is modelled by 7 cubic, periodic and stoichiometric cells of 156 atoms, with no surface and no hydrogen of their own. A learned potential cooled each from a melt, at 10 K/ps from 1,900 to 700 K, at no pressure. 1 more of this film's cells was dropped for beginning to crystallise. r²SCAN relaxed the cells to zero pressure, though a cube keeps a shear stress of about 1 GPa, and aged them: it put a vacancy (neutral, and +2) or a proton at each O, or a hydride beside each metal atom, relaxed, undid that and relaxed again, and kept any form that was over 0.04 eV lower with no O–O or metal–metal bond. A wider search can still find lower ones. A sputtered or ALD film isn't made so, and its structure may differ.", "known_errors": "An initial-state shift can have the wrong sign beside a defect: in our first 450 or so defects, r²SCAN's hole added 0.4 to 1.0 eV at a hydroxyl, and took 0.3 to 1.0 eV from a metal with trapped electrons, 0.2 ± 0.1 from a hydride's metal and 0.1 ± 0.2 from an O beside a vacancy. Beside a charged defect that was alone, with no free carriers, the shifts would be roughly 0.2 eV higher for each positive charge and lower for each negative one, which can be 100% of them, and that isn't added. The few drawn atoms leave the zero of the shifts with a hole unsure by about 0.04 eV, or 8% of a shift of 0.5 eV. In five defects' cells, a cutoff of 600 eV or four k-points moved r²SCAN's shifts by at most 0.01 eV, or 2% of their mean size. Between gases, such shifts were within about 5% of those of PySCF with all electrons, though each metal had only two or three gases. No larger cell was tried, and no second code has repeated a film.", "lab_check": "Against hydroxyls' measured O 1s shifts in eight crystalline hydroxides and oxyhydroxides, r²SCAN's were 14% (0.16 eV) off on average, mostly too small, which passes our bar of 25%. LAK's and HSE06's were 12% off. In amorphous InGaZnO₄, ZnGa₂O₄ and ZnAl₂O₄, seven separations of O 1s from a metal's line, less the same in that metal's own oxide, were 92% (0.23 eV) off in r²SCAN, which misses that bar, though the sources themselves scatter by 0.1 to 0.3 eV. The shifts of metal–metal bonds in GaSe and InSe had the right sign and were 33% too small, but are too few for a test. No shift at a vacancy or a hydride was checked.", "summary_of": "XPS shifts", "density_g/cm³": 6.17, "cells": 7, "the In 3d shift of a metal with a share of the trapped electrons at charge −1 (with two electrons trapped on metals), with the hole, in eV": {"values": 32, "how_many_of_those_are_of_a_form_that": {"is shallow in r²SCAN, and may ionise in a larger cell": 27, "lies over another that a wider search found at its site": 7, "is of a sort that in HSE06 is almost never as stable as charge +1, except in Ga-rich films with no In": 32, "leaves a lasting rearrangement of the film": 18}, "mean": {"r²SCAN": -0.35, "LAK": -0.39, "HSE06": -0.44}, "standard_deviation": {"r²SCAN": 0.25, "HSE06": 0.29}, "least": {"HSE06": -1.01}, "most": {"r²SCAN": 0.26, "LAK": 0.3}, "mean_by_the_atom's_neighbours,_or_for_a_hydroxyl's_H_by_its_O's": {"3 O (12 values)": {"LAK": -0.3, "HSE06": -0.33}, "4 O (16 values)": {"r²SCAN": -0.43, "HSE06": -0.53}, "5 O (4 values)": {"r²SCAN": -0.28, "LAK": -0.34, "HSE06": -0.38}}}, "the In 3d shift of the most changed metal within 4 Å at charge +1, with the hole, in eV": {"values": 6, "how_many_of_those_are_of_a_form_that": {"lies over another that a wider search found at its site": 1, "leaves a lasting rearrangement of the film": 2}, "mean": {"r²SCAN": 0.19, "LAK": 0.21, "HSE06": 0.21}, "standard_deviation": {"r²SCAN": 0.18, "LAK": 0.18, "HSE06": 0.18}, "least": {"r²SCAN": -0.02, "LAK": 0.0, "HSE06": -0.02}, "most": {"LAK": 0.47}}, "the In 3d shift of the nearest metal to an H on metal at charge −1, with the hole, in eV": {"values": 4, "how_many_of_those_are_of_a_form_that": {"is of a sort that usually isn't the lowest at this charge": 4}, "mean": {"r²SCAN": -0.17, "LAK": -0.19, "HSE06": -0.18}, "standard_deviation": {"r²SCAN": 0.19, "LAK": 0.22, "HSE06": 0.2}, "least": {"r²SCAN": -0.33, "LAK": -0.39, "HSE06": -0.33}, "most": {"r²SCAN": 0.1, "LAK": 0.12, "HSE06": 0.11}}, "the O 1s shift of a hydroxyl's O at charge +1, with the hole, in eV": {"values": 27, "how_many_of_those_are_of_a_form_that": {"lies over another that a wider search found at its site": 4, "relaxes to another structure in HSE06": 1, "leaves a lasting rearrangement of the film": 5}, "mean": {"r²SCAN": 1.56, "LAK": 1.71, "HSE06": 1.59}, "standard_deviation": {"r²SCAN": 0.4, "LAK": 0.42, "HSE06": 0.42}, "least": {"r²SCAN": 0.76, "LAK": 0.91, "HSE06": 0.76}, "most": {"r²SCAN": 2.34, "LAK": 2.52, "HSE06": 2.42}, "mean_by_the_atom's_neighbours,_or_for_a_hydroxyl's_H_by_its_O's": {"In2 (3 values)": {"r²SCAN": 1.02, "LAK": 1.17, "HSE06": 1.04}, "In2Zn (6 values)": {"r²SCAN": 1.58, "LAK": 1.73, "HSE06": 1.61}, "InZn2 (9 values)": {"r²SCAN": 1.72, "LAK": 1.88, "HSE06": 1.75}, "Zn3 (6 values)": {"r²SCAN": 1.56, "LAK": 1.66, "HSE06": 1.56}}}, "the O 1s shift of a hydroxyl's O at charge −1 (with two electrons trapped on metals), with the hole, in eV": {"values": 29, "how_many_of_those_are_of_a_form_that": {"is shallow in r²SCAN, and may ionise in a larger cell": 24, "lies over another that a wider search found at its site": 7, "is of a sort that in HSE06 is almost never as stable as charge +1, except in Ga-rich films with no In": 29, "leaves a lasting rearrangement of the film": 17}, "mean": {"r²SCAN": 1.31, "LAK": 1.43, "HSE06": 1.3}, "standard_deviation": {"r²SCAN": 0.44, "LAK": 0.44, "HSE06": 0.45}, "least": {"r²SCAN": 0.55, "LAK": 0.68}, "most": {"r²SCAN": 2.1, "LAK": 2.2, "HSE06": 2.12}, "mean_by_the_atom's_neighbours,_or_for_a_hydroxyl's_H_by_its_O's": {"In2Zn (5 values)": {"r²SCAN": 1.15, "LAK": 1.26, "HSE06": 1.11}, "InZn (4 values)": {"r²SCAN": 1.06, "LAK": 1.21, "HSE06": 1.06}, "InZn2 (8 values)": {"r²SCAN": 1.43, "LAK": 1.54, "HSE06": 1.43}, "Zn2 (3 values)": {"r²SCAN": 0.87, "LAK": 1.0, "HSE06": 0.85}, "Zn3 (7 values)": {"r²SCAN": 1.67, "LAK": 1.77, "HSE06": 1.66}}}, "the O 1s shift of the most changed O within 4 Å at charge −1, with the hole, in eV": {"values": 28, "how_many_of_those_are_of_a_form_that": {"leaves a lasting rearrangement of the film": 8, "is of a sort that usually isn't the lowest at this charge": 28, "is shallow in r²SCAN, and may ionise in a larger cell": 2, "relaxes to another structure in HSE06": 2}, "mean": {"r²SCAN": -0.29, "LAK": -0.3, "HSE06": -0.3}, "standard_deviation": {"r²SCAN": 0.37, "LAK": 0.37, "HSE06": 0.38}, "least": {"r²SCAN": -1.07, "LAK": -1.08, "HSE06": -1.07}, "mean_by_the_atom's_neighbours,_or_for_a_hydroxyl's_H_by_its_O's": {"In2Zn2 (10 values)": {"r²SCAN": -0.25, "LAK": -0.26, "HSE06": -0.26}, "In3 (3 values)": {"r²SCAN": -0.85, "LAK": -0.84, "HSE06": -0.84}, "InZn3 (8 values)": {"r²SCAN": -0.16, "LAK": -0.18, "HSE06": -0.19}}}, "the Zn 2p shift of a metal with a share of the trapped electrons at charge −1 (with two electrons trapped on metals), with the hole, in eV": {"values": 16, "how_many_of_those_are_of_a_form_that": {"is shallow in r²SCAN, and may ionise in a larger cell": 13, "lies over another that a wider search found at its site": 4, "is of a sort that in HSE06 is almost never as stable as charge +1, except in Ga-rich films with no In": 16, "leaves a lasting rearrangement of the film": 10}, "mean": {"r²SCAN": -0.04, "LAK": -0.12, "HSE06": -0.14}, "standard_deviation": {"r²SCAN": 0.33, "LAK": 0.35, "HSE06": 0.38}}, "the Zn 2p shift of the most changed metal within 4 Å at charge +1, with the hole, in eV": {"values": 21, "how_many_of_those_are_of_a_form_that": {"lies over another that a wider search found at its site": 3, "relaxes to another structure in HSE06": 1, "leaves a lasting rearrangement of the film": 3}, "mean": {"r²SCAN": 0.25, "LAK": 0.25, "HSE06": 0.26}, "standard_deviation": {"r²SCAN": 0.23, "LAK": 0.24, "HSE06": 0.24}, "least": {"r²SCAN": -0.22, "LAK": -0.24, "HSE06": -0.24}, "most": {"r²SCAN": 0.55, "LAK": 0.54, "HSE06": 0.57}, "mean_by_the_atom's_neighbours,_or_for_a_hydroxyl's_H_by_its_O's": {"4 O (17 values)": {"r²SCAN": 0.28, "LAK": 0.28, "HSE06": 0.29}, "5 O (3 values)": {"r²SCAN": 0.0, "LAK": 0.02, "HSE06": 0.0}}}, "the Zn 2p shift of the nearest metal to an H on metal at charge −1, with the hole, in eV": {"values": 24, "how_many_of_those_are_of_a_form_that": {"leaves a lasting rearrangement of the film": 8, "is of a sort that usually isn't the lowest at this charge": 24, "is shallow in r²SCAN, and may ionise in a larger cell": 2, "relaxes to another structure in HSE06": 2}, "mean": {"r²SCAN": 0.05, "LAK": 0.0, "HSE06": 0.01}, "standard_deviation": {"r²SCAN": 0.22, "LAK": 0.23, "HSE06": 0.23}, "least": {"r²SCAN": -0.35, "LAK": -0.43, "HSE06": -0.44}, "most": {"LAK": 0.47, "HSE06": 0.43}, "mean_by_the_atom's_neighbours,_or_for_a_hydroxyl's_H_by_its_O's": {"3 O and 1 H (15 values)": {"r²SCAN": 0.1, "LAK": 0.05, "HSE06": 0.07}, "4 O and 1 H (9 values)": {"r²SCAN": -0.04, "LAK": -0.08, "HSE06": -0.08}}}, "the change from the perfect film in the mean initial-state shift of the O other than a hydroxyl's within 4 Å of the defect at charge +1, in eV": {"values": 27, "how_many_of_those_are_of_a_form_that": {"lies over another that a wider search found at its site": 4, "relaxes to another structure in HSE06": 1, "leaves a lasting rearrangement of the film": 5}, "mean": {"r²SCAN": 0.08}, "standard_deviation": {"r²SCAN": 0.08}, "least": {"r²SCAN": -0.2}, "most": {"r²SCAN": 0.19}}, "the change from the perfect film in the mean initial-state shift of the O other than a hydroxyl's within 4 Å of the defect at charge −1 (with two electrons trapped on metals), in eV": {"values": 29, "how_many_of_those_are_of_a_form_that": {"is shallow in r²SCAN, and may ionise in a larger cell": 24, "lies over another that a wider search found at its site": 7, "is of a sort that in HSE06 is almost never as stable as charge +1, except in Ga-rich films with no In": 29, "leaves a lasting rearrangement of the film": 17}, "mean": {"r²SCAN": -0.04}, "standard_deviation": {"r²SCAN": 0.09}, "most": {"r²SCAN": 0.13}}, "the change from the perfect film in the mean initial-state shift of the O within 4 Å of the defect at charge −1, in eV": {"values": 28, "how_many_of_those_are_of_a_form_that": {"leaves a lasting rearrangement of the film": 8, "is of a sort that usually isn't the lowest at this charge": 28, "is shallow in r²SCAN, and may ionise in a larger cell": 2, "relaxes to another structure in HSE06": 2}, "mean": {"r²SCAN": -0.11}, "standard_deviation": {"r²SCAN": 0.08}, "least": {"r²SCAN": -0.29}, "most": {"r²SCAN": 0.05}}, "the change from the perfect film in the number of the cell's O other than a hydroxyl's with an initial-state shift of over +0.8 eV at charge +1": {"values": 27, "how_many_of_those_are_of_a_form_that": {"lies over another that a wider search found at its site": 4, "relaxes to another structure in HSE06": 1, "leaves a lasting rearrangement of the film": 5}, "mean": {"r²SCAN": 0.07}, "standard_deviation": {"r²SCAN": 0.38}, "least": {"r²SCAN": 0.0}, "most": {"r²SCAN": 2.0}}, "the change from the perfect film in the number of the cell's O other than a hydroxyl's with an initial-state shift of over +0.8 eV at charge −1 (with two electrons trapped on metals)": {"values": 29, "how_many_of_those_are_of_a_form_that": {"is shallow in r²SCAN, and may ionise in a larger cell": 24, "lies over another that a wider search found at its site": 7, "is of a sort that in HSE06 is almost never as stable as charge +1, except in Ga-rich films with no In": 29, "leaves a lasting rearrangement of the film": 17}, "mean": {"r²SCAN": 0.1}, "standard_deviation": {"r²SCAN": 0.31}, "least": {"r²SCAN": 0.0}, "most": {"r²SCAN": 1.0}}, "the change from the perfect film in the number of the cell's O with an initial-state shift of over +0.8 eV at charge −1": {"values": 28, "how_many_of_those_are_of_a_form_that": {"leaves a lasting rearrangement of the film": 8, "is of a sort that usually isn't the lowest at this charge": 28, "is shallow in r²SCAN, and may ionise in a larger cell": 2, "relaxes to another structure in HSE06": 2}, "mean": {"r²SCAN": 0.0}, "standard_deviation": {"r²SCAN": 0.0}, "least": {"r²SCAN": 0.0}, "most": {"r²SCAN": 0.0}}}